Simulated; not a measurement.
{"formula": "MgPd2Al", "space_group": "P4/mmm", "property": "orbital make-up of the electronic states", "method": {"name": "r²SCAN, with Löwdin's projections of the states", "program": "our DFT code", "known_error": "In our tests on 61 crystals, our DFT code and VASP agreed within 0.05 eV on a centre and 1 point on a share nine times in ten, but another choice of orbitals often changes a share by 10 to 60% of itself, and typically moves a centre by 0.1 eV, or by 0.3 for an early metal's d and 0.7 for a metal's p."}, "notes": ["Our DFT code projects the states on free atoms' orbitals, made orthogonal by Löwdin's method, and our own script averages over energy, so counts and shares are approximate.", "A shell's centre is the mean energy of the middle 80% of its filled states, over all its element's atoms, and its marks are the means around their 10% and 90% points. Its count includes its share of the bonds, so a formally empty shell has one too.", "Energies are from the Fermi level, and states are counted down to −12 eV, or −17 for Al 3p. A shell may have gaps between its marks, so its centre is a mean and needn't be a level. Weight in a distant band can pull a mark far out, and the centre too.", "Densities of states are of both spins, and are converged to about 5%, except beside narrow peaks and in dips. Those at the Fermi level are averaged over about 0.1 eV, so beside a steep edge they take in its tail.", "The rest of the states lies in shells that aren't named, such as most elements' outer s, or in no orbital, as between the atoms. Most metals' empty p shells aren't projected on, so their neighbours' counts and shares take in part of that weight."], "caution": "The crystal's structure or ground state is in some doubt; see the notes after the results.", "structure": {"cell": {"a": 4.404, "c": 3.055}, "sites": [["Mg", "1a", 0, 0, 0], ["Pd", "2e", 0, 0.5, 0.5], ["Al", "1c", 0.5, 0.5, 0]], "relaxed_in": "r²SCAN", "starting_structure": "a calculated one from the Alexandria database"}, "values": {"filled_shells": {"Pd 4d": {"electrons_per_atom": 9.5, "centre_eV": -3.68, "lower_mark_eV": -5.2, "upper_mark_eV": -2.3}, "Al 3p": {"electrons_per_atom": 2.5, "centre_eV": -3.64, "lower_mark_eV": -6.7, "upper_mark_eV": -0.5}}, "states_at_the_fermi_level_per_eV_per_atom": 0.37, "mean_states_per_eV_per_atom_in_ranges_from_the_fermi_level": {"−1.5 to 0 eV": 0.3, "−0.3 to 0 eV": 0.35, "0 to 0.3 eV": 0.34, "0 to 1.5 eV": 0.28}, "shares_at_the_fermi_level_percent": {"Al 3p": 32, "Pd 4d": 31, "the rest": 37}, "states_at_the_fermi_level_per_eV_per_atom_of_its_element": {"Pd 4d": 0.23, "Al 3p": 0.47}}, "ground_state": {"method": "r²SCAN", "program": "our DFT code", "energy_above_hull_meV_per_atom": 10, "magnetic_order": "none"}, "notes_on_the_results": {"notes": ["Within 1.5 eV of the Fermi level the density of states, per eV and atom and averaged over about 0.1 eV, is highest (0.48) at −0.55 eV. It stays above half of that from −0.88 to +1.18 eV. Within 1.5 eV of the Fermi level it is lowest (0.15) at −1.15 eV.", "The remaining notes are on the crystal's structure and ground state.", "The crystal lies 10 meV per atom above another structure of this formula, one from Alexandria in space group P4/mmm too but with its atoms arranged differently."]}, "run_times": {"this_property": ["Our DFT code, r²SCAN single point with density of states (4 atoms, 768 k-points, 4,725-point k-mesh for the density of states): 27 s on 4 vCPUs (Intel Xeon)."]}}